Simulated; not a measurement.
{"formula": "ZnInGaO4", "space_group": "R3m", "property": "a dopant's or impurity's charge states, levels and formation energy", "of": {"defect": "Si on Zn's site"}, "series": ["Guests on Zn's site in ZnInGaO4 (R3m)", "Si on Zn's site in different crystals"], "results": {"r²SCAN": {"method": {"name": "r²SCAN supercell at one k-point, searched from several starting structures in PBEsol, corrected for its size, and set against HSE06's band edges, with the energies of the states that are stable or nearly so from a larger supercell of 175 atoms", "program": "VASP 6.6.1 for the supercells and the alignment of the band edges, and our DFT code for the host's permittivities, gap in HSE06 and competing phases, with our own scripts for the search, the relaxations and the size correction", "known_error": "As it's run here, against 16 measured levels of s and p elements on a site (12 in Si or Ge), this method was 0.09 eV off on average, or 7% of the gap (34% at worst), where guessing mid-gap is 31% off. That passed our mark. It gave no value for 2 more. The tests of the method as it's run here weren't blind: the calculation, and our rules for which values count, were refined after results on those cases had been seen, though nothing was fitted to them. Formation energies were checked only for 8 interstitial 3d metals in Si, and were 0.43 eV (16%) from measured ones on average, and mostly too low.", "formation_energies": "They are VASP's, all lowered by 0.06 eV, which is our DFT code's difference from it on single points at a charge of +2, each with its own elements. That is because VASP's PAW files here are lighter."}, "values": {"host_band_gap_in_HSE06_eV": 3.03, "stable_charges": [2, 1, 0], "further_charges_may_be_stable": true, "transition_levels": [{"charges": "+2/+1", "rests_on": "a hydrogen-like model with r²SCAN's band mass", "above_valence_band_eV": 2.92, "below_conduction_band_eV": 0.11, "kind": "shallow donor"}, {"charges": "+1/0", "rests_on": "a hydrogen-like model with r²SCAN's band mass", "above_valence_band_eV": 3.0, "below_conduction_band_eV": 0.03, "kind": "shallow donor"}], "formation_energy_with_fermi_level_at_valence_band_top_eV": {"+2": -5.21, "+1": -2.29, "0": 0.7}, "formation_energy_with_fermi_level_in_mid_gap_eV": -2.18, "growth_for_these_energies": {"favours_the_defect": "most", "chemical_potentials_from_elements_at_0_K_eV": {"Si": -3.15, "Zn": -0.21}, "in_equilibrium_with": ["the phases into which the crystal would decompose, in its place", "solid InO from Alexandria", "solid ZnO from the Materials Project", "solid In₂O₃ from the Materials Project", "solid Zn₂SiO₄ from the Materials Project"]}}, "bader_charges": {"method": "Bader's partition of r²SCAN's density in our DFT code, on VASP's structures and spins, in units of e. They are usually much smaller than formal charges.", "by_the_cell's_charge": {"+2": {"guest": 3.29, "atom_that_it_replaces": 1.32, "nearest_neighbours": [{"element": "O", "count": 4, "mean_charge": -1.52, "in_the_perfect_crystal": -1.31}]}}}, "second_code": {"method": "Our DFT code repeated the stable states in r²SCAN as single points on VASP's structures and spins, with its own PAW files and its own energies of the elements. It then searched each for a lower electronic state, with the spin free and the atoms held. The structures, the band edges, any change in a larger supercell and any hydrogen-like estimate are taken from the first calculation, so those aren't checked.", "formation_energy_from_the_elements_in_mid_gap": {"VASP_eV": -5.06, "dft_eV": -5.12, "difference_as_percent": -1.2}, "search_by_charge": {"+2": "It found no state more than 0.05 eV lower."}}}, "HSE06": {"method": {"name": "HSE06 supercell at one k-point, with the atoms relaxed from where r²SCAN left them after a search in PBEsol, and corrected for its size, with r²SCAN's changes of energy in a larger supercell of 175 atoms", "program": "Our DFT code, after the semilocal runs in VASP 6.6.1, with our own scripts for the search, the relaxations and the size correction", "known_error": "As it's run here, against 18 measured levels of s and p elements on a site (13 in Si or Ge), this method was 0.08 eV off on average, or 9% of the gap (36% at worst), and mostly too high, where guessing mid-gap is 32% off. That passed our mark. The tests of the method as it's run here weren't blind: the calculation, and our rules for which values count, were refined after results on those cases had been seen, though nothing was fitted to them."}, "values": {"host_band_gap_eV": 3.06, "stable_charges": [2, 1, 0], "further_charges_may_be_stable": true, "transition_levels": [{"charges": "+2/+1", "rests_on": "a hydrogen-like model with r²SCAN's band mass", "above_valence_band_eV": 2.95, "below_conduction_band_eV": 0.11, "kind": "shallow donor"}, {"charges": "+1/0", "rests_on": "a hydrogen-like model with r²SCAN's band mass", "above_valence_band_eV": 3.03, "below_conduction_band_eV": 0.03, "kind": "shallow donor"}]}}, "DD-RSH-CAM": {"method": {"name": "DD-RSH-CAM supercell at one k-point, with the atoms relaxed from where r²SCAN left them after a search in PBEsol, and corrected for its size, with r²SCAN's changes of energy in a larger supercell of 175 atoms", "program": "Our DFT code, after the semilocal runs in VASP 6.6.1, with our own scripts for the search, the relaxations and the size correction", "known_error": "As it's run here, against 16 measured levels of s and p elements on a site (13 in Si or Ge), this method was 0.10 eV off on average, or 10% of the gap (42% at worst), and mostly too high, where guessing mid-gap is 31% off. That passed our mark. It gave no value for 2 more. The tests of the method as it's run here weren't blind: the calculation, and our rules for which values count, were refined after results on those cases had been seen, though nothing was fitted to them."}, "values": {"host_band_gap_eV": 4.49, "stable_charges": [2, 1, 0], "further_charges_may_be_stable": true, "transition_levels": [{"charges": "+2/+1", "rests_on": "a hydrogen-like model with r²SCAN's band mass", "above_valence_band_eV": 4.38, "below_conduction_band_eV": 0.11, "kind": "shallow donor"}, {"charges": "+1/0", "rests_on": "a hydrogen-like model with r²SCAN's band mass", "above_valence_band_eV": 4.46, "below_conduction_band_eV": 0.03, "kind": "shallow donor"}]}}}, "agreement": "The functionals r²SCAN, HSE06 and DD-RSH-CAM agree that this defect can turn positive (a donor level), and that it is stable at a charge of +2, +1 and 0. A level counts here however deep it is, and needn't dope the crystal. Further charges may be stable in each. Of the levels that can be compared, (+2/+1) differs most: r²SCAN, HSE06 and DD-RSH-CAM make it shallow by the same hydrogen-like model, and differ by 2% of the gap. These results aren't independent: the hybrids start from r²SCAN's structures and spins, or from each other's, and try no other charge, and r²SCAN takes HSE06's band edges.", "formation_energy_from_the_elements_in_mid_gap": {"about": "The guest comes from its element at 0 K, and any atom that it replaces returns to its own, so no compound limits their chemical potentials. The Fermi level is in the middle of HSE06's gap, and each method has its own lowest charge there. The elements have r²SCAN's structures and magnetic orders in each method, but for weak moments and moves worth under 0.05 eV, and any change that r²SCAN found in a larger supercell is added in each. Unless it's noted otherwise, the r²SCAN and rev-vdW-DF2 values are VASP's, shifted by our DFT code's difference from it on single points in r²SCAN. The HSE06 value comes from the same code and supercells as its levels, with no dispersion forces. The rev-vdW-DF2 value comes from single points in VASP on r²SCAN's structures and spins, at each charge within 0.5 eV of the lowest in r²SCAN. HSE06's and rev-vdW-DF2's formation energies haven't been checked against measurements.", "r²SCAN": {"program": "VASP, shifted towards our DFT code", "charge": 2, "energy_eV": -5.12}, "HSE06": {"program": "our DFT code", "charge": 2, "energy_eV": -5.21, "by_charge_with_fermi_level_at_valence_band_top_eV": {"+2": -8.26}}, "rev-vdW-DF2": {"program": "VASP, shifted towards our DFT code", "charge": 2, "energy_eV": -5.06}, "agreement": {"on_the_sign": "they agree", "spread_eV": 0.15, "spread_as_percent_of_the_mean_size": 3}}, "explaining_quantities": {"about": "These are for the first supercell, and the charges that came out stable, except those whose energy is only an estimate. Each functional relaxes from the last one's structure, and stops once it's predicted to gain under 8 meV more (16 in r²SCAN, after its first step), so distances may be a few hundredths of an Å off its own minimum, or still the last one's. One k-point can split bonds that should be equal, by as much as 6% for a soft centre in a narrow gap, and so a splitting of that size doesn't show a real distortion. A guest's move off its site may be false too. Orbitals are Kohn–Sham ones at the supercell's one k-point, which misses the band edges, and count from that functional's own valence-band top with no correction for the cell's charge, so they aren't transition levels. The nearest atoms needn't all be bonded.", "host_band_edges_on_r²SCAN's_structure_with_the_mean_potentials_aligned": {"r²SCAN": {"valence_band_top_eV": 0.0, "conduction_band_bottom_eV": 1.76}, "HSE06": {"valence_band_top_eV": -0.96, "conduction_band_bottom_eV": 2.07}}, "host_static_permittivity_in_r²SCAN_principal_values": [9.4, 9.4, 13.0], "r²SCAN": {"moments_and_shares": "within VASP's atomic spheres", "nearest_atoms_of_the_replaced_atom_Å": {"O": [1.97, 1.99, 1.99, 1.99]}, "by_charge": {"+2": {"nearest_atoms_Å": {"O": [1.67, 1.67, 1.67, 1.68]}, "guest_off_its_site_Å": 0.05, "largest_move_of_a_host_atom_Å": 0.34, "the_cell's_moment_μB": 0, "highest_filled_orbital": {"eV": -0.29, "percent_on_the_guest": 0}, "lowest_empty_orbital": {"eV": 2.57, "percent_on_the_guest": 1}}}}, "HSE06": {"moments_and_shares": "Hirshfeld's and Voronoi's, in our DFT code", "nearest_atoms_of_the_replaced_atom_Å": {"O": [1.98, 2.0, 2.0, 2.0]}, "by_charge": {"+2": {"nearest_atoms_Å": {"O": [1.66, 1.66, 1.67, 1.67]}, "guest_off_its_site_Å": 0.07, "largest_move_of_a_host_atom_Å": 0.36, "the_cell's_moment_μB": 0, "highest_filled_orbital": {"eV": -0.26, "percent_on_the_guest": 0}, "lowest_empty_orbital": {"eV": 3.9, "percent_on_the_guest": 1}}}}, "DD-RSH-CAM": {"moments_and_shares": "Hirshfeld's and Voronoi's, in our DFT code", "nearest_atoms_of_the_replaced_atom_Å": {"O": [1.99, 2.0, 2.0, 2.0]}, "by_charge": {"+2": {"nearest_atoms_Å": {"O": [1.65, 1.65, 1.65, 1.66]}, "guest_off_its_site_Å": 0.08, "largest_move_of_a_host_atom_Å": 0.38, "the_cell's_moment_μB": 0, "highest_filled_orbital": {"eV": -0.17, "percent_on_the_guest": 0}, "lowest_empty_orbital": {"eV": 5.38, "percent_on_the_guest": 1}}}}}, "structure": {"host": {"relaxed_in": "r²SCAN", "relaxed_by": "our DFT code", "cell": {"a": 3.311, "c": 25.765}, "sites": [["Zn", "3a", 0, 0, 0], ["In", "3a", 0, 0, 0.2157], ["Ga", "3a", 0, 0, 0.4317], ["O", "3a", 0, 0, 0.0977], ["O", "3a", 0, 0, 0.3553], ["O", "3a", 0, 0, 0.5074], ["O", "3a", 0, 0, 0.9235]], "starting_structure": "a calculated one from the Materials Project"}, "defect_in_r²SCAN": {"supercell_vectors_Å": [[-4.966, -8.601, 0.0], [4.966, -8.601, 0.0], [-1.655, -4.779, 8.588]], "the_16_nearest_atoms_from_the_guest_by_charge_Å": {"+2": [["O", -1.39, -0.79, 0.48], ["O", -0.01, 1.6, 0.48], ["O", 1.39, -0.8, 0.49], ["O", 0.01, 0.0, -1.68], ["O", 0.0, 0.0, 2.61], ["Ga", 0.0, 1.89, 2.67], ["Ga", -1.63, -0.94, 2.67], ["Ga", 1.63, -0.94, 2.68], ["Zn", 1.63, -2.88, 0.04], ["Zn", 3.31, 0.03, 0.04], ["Zn", -1.64, -2.88, 0.08], ["Zn", 1.68, 2.87, 0.08], ["Zn", -3.34, 0.04, 0.06], ["Zn", -1.7, 2.88, 0.06], ["In", -1.68, -0.96, -2.94], ["In", 0.0, 1.94, -2.94]]}}}, "notes": {"on all the methods": ["Charges from +2 to 0 were calculated, in a supercell of 63 atoms whose images lie 9.9 Å apart. There, at one mean-value k-point, away from Γ, VASP relaxed 15 defect structures with PBEsol, and then, with r²SCAN, the best at each charge that the defect held. A relaxation stops, often at its first step in the second functional, once it is predicted to gain under 4 meV more in the first or 8 meV in the second (16 after its first step), and that gain is counted. One that runs out of steps may have up to 50 meV left. The size correction (after Kumagai and Oba) uses a static permittivity of 9.4 to 13.0 by axis. Of the structures in PBEsol, 4 began from random distortions, at a charge of +2. Where PBEsol left other forms near the best there, the lowest few were relaxed in r²SCAN too. That stage found no clearly lower state that is counted.", "No run was made at a negative charge, since the search stops where PBEsol shows no level of the defect's own for more electrons, so such a state isn't ruled out.", "Only the nearest neighbours are listed, so longer bonds may be left out.", "Every value leaves out spin–orbit coupling, which in r²SCAN narrows the host's gap by 0.02 eV (1%).", "The host was relaxed with its symmetry kept. On a coarser k-mesh that both codes took, VASP's gap with the supercell's PAW files differs from our DFT code's in HSE06 by −0.051 eV (−1.7%), and in DD-RSH-CAM by −0.065 eV (−1.5%). The conduction-band bottom is set by our DFT code's gap, so depths below it from VASP's cells would change by as much against VASP's own.", "DD-RSH-CAM's share of exact exchange comes from the electronic permittivity in r²SCAN, and wasn't made self-consistent. Fitted to the screening in the random-phase approximation on r²SCAN's bands, its inverse range is 1.45 Å⁻¹.", "The search can still miss a lower structure. In 91 settled defects of a random sample, twelve further random starting structures at each charge that they held lowered the least energy at some Fermi level by over 0.1 eV in 11, in r²SCAN's first supercell. The median of those falls was 0.4 eV (17% of the gap), and the largest 1.9 eV. Counting unstable charges too, 27 of 424 states fell by over 0.1 eV. This record's values include no such further random structures.", "To scale any error here, 0.1 eV is 3.3% of this crystal's gap in HSE06. The tests and other runs of ours that the methods' notes cite mostly used earlier builds of the programs."], "on r²SCAN": ["Aligned by the mean electrostatic potential, HSE06's valence-band top lies 0.96 eV below r²SCAN's, and its conduction-band bottom 0.32 eV above r²SCAN's, whose gap is 1.76 eV with the supercell's settings. Unless it is said below, a deep level stays put while those edges move, so its depth changes by that edge's shift.", "With r²SCAN, VASP also relaxed the states that are stable or nearly so in a larger supercell, of 175 atoms whose images lie 12.8 Å apart, and corrected them likewise. That changed their energies by −0.06 eV at +2. The results include those changes, while the structures are the first cell's. Any other charge takes the change of the nearest one that was repeated. Counting from the valence-band top, the first cell alone gave (+2/+1) shallow, about 0.11 eV from the conduction-band bottom by a hydrogen-like model; (+1/0) shallow, about 0.029 eV from the conduction-band bottom by a hydrogen-like model.", "The level (+2/+1) is shallow: no deeper state of its electron was found by a search that began in PBEsol, and a hydrogen-like model with a calculated band mass of 0.23 free-electron masses binds it by roughly 0.11 eV. The level (+1/0) is shallow: no deeper state of its electron was found by a search that began in PBEsol, and a hydrogen-like model with a calculated band mass of 0.23 free-electron masses binds it by roughly 0.029 eV.", "At a charge of +2, it has 4 O at 1.68 Å, where Zn had 4 O at 1.99 Å.", "These energies put the crystal 22 meV per atom above its competing phases of other formulas, which is within the functional's error, so it is taken as level with them, which narrows the chemical potentials' range or fixes them.", "O₂ is taken as no richer than at 1000 K and 1 bar, and all else is at 0 K. With the Fermi level less than 2.61 eV above the valence-band top its energy is below zero, so it would form until it had pushed the Fermi level back.", "HSE06 often makes so wide a gap too narrow, by a few tenths of an eV or, in the widest, by over 2 eV, so levels may lie further from one edge or both than is given, and one just inside the true gap may be missed. The edges' error also passes into the formation energies of charged states, and of those with a shallow or localised carrier.", "The chemical potentials rest on energies at 0 K in r²SCAN, by our DFT code, of the elements, the host and any competing phases, each relaxed within its symmetry and searched for lower magnetic states in small cells. Those phases were picked from lists of known and predicted crystals by earlier calculations and learned potentials' estimates, so one may have been missed. Unmeasured cells that seem to be only the host with a little of the guest weren't counted.", "The potentials depend on a compound of which our lists have no measured structure. If it isn't really so stable, the defect would usually cost less."], "on HSE06": ["Our DFT code then relaxed the perfect cell and two of the defect's structures in HSE06, on the same lattice. The perfect cell's atoms moved by up to 0.01 Å, which gained 0.02 eV, and the defect's structures were given the same moves beforehand. The valence-band top and the gap of 3.06 eV are HSE06's by our DFT code for the crystal's own cell, whose atoms were relaxed likewise, but on a k-mesh and with its symmetry kept. That widened the gap by 0.03 eV.", "At each structure's end our DFT code searched for a lower electronic state, with the net spin free. The atoms were held in that search, so it can miss a state that is lower only once they have moved. For the states that count it found none more than 0.03 eV lower.", "With r²SCAN, VASP also relaxed the states that are stable or nearly so in a larger supercell, of 175 atoms whose images lie 12.8 Å apart, and corrected them likewise. That changed their energies by −0.06 eV at +2. HSE06 wasn't run in that cell, and its energies at those charges are given the same changes. Any other charge takes the change of the nearest one that was repeated.", "As the Fermi level rises through the gap, the defect's charge goes from +2 to +1, then 0. (+2/+1) is shallow: no deeper state of its electron was found, and a hydrogen-like model with a calculated band mass of 0.23 free-electron masses binds it by roughly 0.11 eV. (+1/0) is shallow: no deeper state of its electron was found, and a hydrogen-like model with a calculated band mass of 0.23 free-electron masses binds it by roughly 0.029 eV. No negative state was found to be stable in the gap.", "Counting from the valence-band top, the study from r²SCAN's energies, in HSE06's gap of 3.03 eV on r²SCAN's structure, has (+2/+1) shallow, about 0.11 eV from the conduction-band bottom by a hydrogen-like model; (+1/0) shallow, about 0.029 eV from the conduction-band bottom by a hydrogen-like model.", "At a charge of +2, it has 4 O at 1.67 Å, where Zn had 4 O at 1.99 Å.", "In HSE06 some of the charge is in a band at a charge of +1, so that state is left out.", "The defect's own relaxation in HSE06 gained 0.04 eV at +2.", "These further numbers aren't settled. A state at a charge of +1 isn't counted, since some of the charge is in a band. If it is counted, then by HSE06's own states, at +2 and +1, (+2/+1) lies 0.26 eV inside the conduction band. The energy of so spread an electron depends on the cell. At its one k-point, the perfect crystal's lowest empty level lies 0.99 eV above the conduction-band bottom, and the electron gains up to 0.18 eV by exchange with itself.", "A shallow level's depth isn't the hybrid's own, since the model takes the mass and permittivity that the study in r²SCAN used. HSE06 often makes so wide a gap too narrow, by a few tenths of an eV or, in the widest, by over 2 eV, so levels may lie further from one edge or both than is given, and one just inside the true gap may be missed."], "on DD-RSH-CAM": ["Our DFT code then relaxed the perfect cell and two of the defect's structures in DD-RSH-CAM, on the same lattice. The perfect cell's atoms moved by up to 0.02 Å, which gained 0.06 eV, and the defect's structures were given the same moves beforehand. The valence-band top and the gap of 4.49 eV are DD-RSH-CAM's by our DFT code for the crystal's own cell, whose atoms were relaxed likewise, but on a k-mesh and with its symmetry kept. That widened the gap by 0.06 eV. DD-RSH-CAM's share of exact exchange falls from 100% at short range to 24% at long range, which is the inverse of the crystal's electronic permittivity, and is half way between at 0.3 Å.", "At each structure's end our DFT code searched for a lower electronic state, with the net spin free. The atoms were held in that search, so it can miss a state that is lower only once they have moved. For the states that count it found none more than 0.03 eV lower.", "With r²SCAN, VASP also relaxed the states that are stable or nearly so in a larger supercell, of 175 atoms whose images lie 12.8 Å apart, and corrected them likewise. That changed their energies by −0.06 eV at +2. DD-RSH-CAM wasn't run in that cell, and its energies at those charges are given the same changes. Any other charge takes the change of the nearest one that was repeated.", "As the Fermi level rises through the gap, the defect's charge goes from +2 to +1, then 0. (+2/+1) is shallow: no deeper state of its electron was found, and a hydrogen-like model with a calculated band mass of 0.23 free-electron masses binds it by roughly 0.11 eV. (+1/0) is shallow: no deeper state of its electron was found, and a hydrogen-like model with a calculated band mass of 0.23 free-electron masses binds it by roughly 0.029 eV. No negative state was found to be stable in the gap.", "Counting from the valence-band top, the study from r²SCAN's energies, in HSE06's gap of 3.0 eV, has (+2/+1) shallow, about 0.11 eV from the conduction-band bottom by a hydrogen-like model; (+1/0) shallow, about 0.029 eV from the conduction-band bottom by a hydrogen-like model.", "At a charge of +2, it has 4 O at 1.65 Å, where Zn had 4 O at 2.00 Å.", "In DD-RSH-CAM some of the charge is in a band at a charge of +1, so that state is left out.", "The defect's own relaxation in DD-RSH-CAM gained 0.09 eV at +2.", "These further numbers aren't settled. A state at a charge of +1 isn't counted, since some of the charge is in a band. If it is counted, then by DD-RSH-CAM's own states, at +2 and +1, (+2/+1) lies 0.03 eV below the conduction-band bottom. The energy of so spread an electron depends on the cell. At its one k-point, the perfect crystal's lowest empty level lies 1.03 eV above the conduction-band bottom, and the electron gains up to 0.48 eV by exchange with itself.", "A shallow level's depth isn't the hybrid's own, since the model takes the mass and permittivity that the study in r²SCAN used. In our tests on oxides of Zn, Cd or main-group metals, DD-RSH-CAM's gap was usually wider than the measured one, in nine of them by 0.7 eV on average. So this gap may be too wide, and levels may lie nearer one edge or both than is given."]}, "run_times": ["HSE06 single point, with a search for lower states, in our DFT code (63 atoms): 171 s on 8 vCPUs (AMD EPYC).", "HSE06 relaxation, with a search for lower states, in our DFT code (63 atoms): 124 s on 8 vCPUs (AMD EPYC).", "HSE06 band edges of the host in our DFT code (7 atoms): 11 s on 16 vCPUs (AMD EPYC).", "HSE06 relaxation of the host's own cell in our DFT code (7 atoms): 36 s on 8 vCPUs (AMD EPYC).", "HSE06 band edges of the host in our DFT code (7 atoms): 19 s on 8 vCPUs (AMD EPYC).", "HSE06 relaxation, with a search for lower states, in our DFT code, 2 runs (63 atoms): 19 to 25 s each on one H200.", "DD-RSH-CAM single point, with a search for lower states, in our DFT code (63 atoms): 296 s on 8 vCPUs (AMD EPYC).", "DD-RSH-CAM relaxation, with a search for lower states, in our DFT code (63 atoms): 214 s on 8 vCPUs (AMD EPYC).", "DD-RSH-CAM band edges of the host in our DFT code (7 atoms): 19 s on 16 vCPUs (AMD EPYC).", "DD-RSH-CAM relaxation of the host's own cell in our DFT code (7 atoms): 60 s on 8 vCPUs (AMD EPYC).", "DD-RSH-CAM band edges of the host in our DFT code (7 atoms): 63 s on 8 vCPUs (Intel Xeon).", "DD-RSH-CAM relaxation, with a search for lower states, in our DFT code, 2 runs (63 atoms): 28 to 32 s each on one H200.", "HSE06 single point of a reference in our DFT code, 2 runs (2 atoms): 11 to 28 s each on 8 vCPUs (AMD EPYC).", "r²SCAN single point, with a search for lower states, in our DFT code, 2 runs (63 atoms): 30 to 40 s each on 8 vCPUs (AMD EPYC).", "r²SCAN single point of a reference in our DFT code, 2 runs (2 atoms): 3 to 6 s each on 8 vCPUs (AMD EPYC)."]}